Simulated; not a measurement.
{"formula": "CsRbMgF4", "space_group": "I4mm", "property": "refractive index and optical absorption", "method": {"name": "r²SCAN by independent particles, moved to HSE06's gap, without excitons, local fields, phonons or spin–orbit coupling", "program": "dft", "known_error": "In our tests on 54 crystals with direct gaps over 1.2 eV, it missed the refractive index measured below the gap by 3% on average, while Abbe numbers were about a quarter too high, and absorption near the edge was often only half the measured."}, "notes": ["The onsets rest on HSE06's gap, which is too narrow in such halides, and leave out excitons, which lower a real edge and so take back part of that error. In our tests on five, that gap lay from 1.5 eV under the measured edge of absorption to 0.3 above it.", "The remaining notes are on the crystal's structure and ground state.", "The gap of a halide in r²SCAN is typically 25 to 35% too narrow, by our tests."], "caution": "Some of these results are doubtful; see the notes after them.", "structure": {"cell": {"a": 4.117, "c": 14.399}, "sites": [["Cs", "2a", 0, 0, 0], ["Rb", "2a", 0, 0, 0.2964], ["Mg", "2a", 0, 0, 0.656], ["F", "2a", 0, 0, 0.5184], ["F", "2a", 0, 0, 0.7933], ["F", "4b", 0, 0.5, 0.1576]], "relaxed_in": "r²SCAN", "starting_structure": "a calculated one from the Alexandria database"}, "values": {"refractive_index_at_long_wavelengths": 1.48, "electronic_permittivity": 2.19, "refractive_index_at_589_nm": 1.49, "birefringence_at_long_wavelengths": 0.003, "birefringence_at_589_nm": 0.003, "abbe_number": 95, "onset_of_direct_absorption_at_1_per_μm_eV": 8.5, "onset_above_band_gap_eV": 0.26, "onset_of_direct_absorption_at_10_per_μm_eV": 9.32, "direct_absorption_at_589_nm_per_μm": 0, "efficiency_of_an_ideal_solar_cell_0.5_μm_thick_by_direct_absorption_percent": 0.0}, "ground_state": {"method": "r²SCAN", "program": "dft", "energy_above_hull_meV_per_atom": 9, "magnetic_order": "none"}, "notes_on_the_results": {"notes": ["Every transition is moved up by 1.18 eV, which makes the least direct gap 8.47 eV, as in HSE06. The band gap in HSE06 is 8.23 eV, and without phonons nothing is absorbed between the two.", "The transition across r²SCAN's least direct gap, at Γ, is allowed: its Kane energy 2|p|²/m is 3.07 eV, as a mean over polarisations (4.6 across c and 0.00 along c). That is summed over the 2 transitions within about 0.03 eV of the lowest.", "Some polarisation reaches 1 per μm at 8.48 eV, and at 8.62 eV all of them do, a spread of 0.14 eV. By axis, it is first reached at 8.48 eV across c and 8.62 eV along c.", "Up to 15 eV, the mean ε₂, smoothed by 0.1 eV, has peaks of 2.1 at 12.1 eV and 3.1 at 14.4 eV.", "Spin–orbit coupling, which is left out, narrows the band gap by 0.05 eV, and may move the onsets by as much."]}, "run_times": {"this_property": ["HSE06 single point with band energies (7 atoms, 75 k-points, bands at 4 k-points): 8 s on 16 vCPUs (Intel Xeon).", "r²SCAN single point with independent-particle optics (7 atoms, 147 k-points, 57 bands, k·p interpolation between the k-points): 25 s on 4 vCPUs (Intel Xeon).", "r²SCAN single point with independent-particle optics (7 atoms, 147 k-points, 1 k-point for the optics, 19 empty bands): 12 s on 4 vCPUs (Intel Xeon).", "Together these used 4.6 vCPU-minutes."]}}